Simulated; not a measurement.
{"series": "Core levels after adsorption of ammonia and the methylamines on hydroxylated monoclinic ZrO₂(-111), with 4.5 bridging OH per nm²", "what_changes": "the number of methyl groups", "about": "These values are gathered from the members' own records, and the series may have further members that aren't given here. A pair of members is compared in the methods that have both. The methods disagree on it if two put it in opposite orders, each by more than any stated margin, and it's otherwise too close to tell if one is within that margin. Signs are counted likewise. A percentage is null where the mean size is within the margin. Agreement between methods doesn't show that they're right.", "quantities": [{"quantity": "N 1s binding energy from the clean face's vacuum level, in eV", "methods_and_checks": ["Plane-wave PAW DFT in VASP 6.6.1, as the difference of total energies with and without a core hole, corrected on a surface for the hole's periodic images. Each functional takes the same structure, which r²SCAN+rVV10 in our DFT code relaxed, mostly from a learned potential's proposal. Each element's binding energies are tied to one measured line, so the functionals' agreement on their size shows little, and it's their changes between members that test them. The runs have a frozen core, and on our test molecules r²SCAN's 2p shifts of Al, Si, P and S were on average 6 to 7% larger than all-electron PySCF's, by up to 0.6 eV, and some metals' were off by as large a share or more. A small shift whose initial- and final-state parts nearly cancel can be off by a larger one. A member with unlike atoms of an element gives the sort that its note names. Unless the quantity names an element, that atom can be of another element from one member to the next, as the one that binds comes first. Outside metals each face has its own zero, its vacuum level, so a change of binding energy between faces includes that of their potentials, and spectra wouldn't show it as it stands. Members can differ in their site and coverage, and their own records have the known errors."], "members": [{"member": "NH3", "note": "1s of N in NH3, bonded to 3 H, and to Zr of the surface; its sort is unchecked against measurements", "r²SCAN": 404.36, "HSE06": 404.4, "PBEsol": 404.3}, {"member": "HNMe2", "note": "1s of N in HNMe2, bonded to H and 2 C, and to Zr of the surface; its sort is unchecked against measurements", "r²SCAN": 404.61, "HSE06": 404.69, "PBEsol": 404.66}, {"member": "NMe3", "note": "1s of N in NMe3, bonded to 3 C, and to Zr of the surface; its sort is unchecked against measurements", "r²SCAN": 404.49, "HSE06": 404.56, "PBEsol": 404.62}], "agreement": {"margin": 0.1, "all methods": {"on_each_member's_sign": {"agree": 3, "disagree": 0}, "on_each_pair's_order": {"agree": 2, "disagree": 0, "too_close_to_tell": 1}}, "HSE06 against r²SCAN": {"on_each_member's_sign": {"agree": 3, "disagree": 0}, "on_each_pair's_order": {"agree": 3, "disagree": 0}, "mean_difference": 0.0633, "mean_absolute_difference_as_percent_of_the_mean_size": 0.0, "mean_absolute_difference_in_changes_between_members_as_percent_of_their_mean_size": 16.0}, "PBEsol against r²SCAN": {"on_each_member's_sign": {"agree": 3, "disagree": 0}, "on_each_pair's_order": {"agree": 2, "disagree": 0, "too_close_to_tell": 1}, "mean_difference": 0.04, "mean_absolute_difference_as_percent_of_the_mean_size": 0.0, "mean_absolute_difference_in_changes_between_members_as_percent_of_their_mean_size": 76.0}}}, {"quantity": "shift of the named atom's line from the free molecule's, in eV", "methods_and_checks": ["Plane-wave PAW DFT in VASP 6.6.1, as the difference of total energies with and without a core hole, corrected on a surface for the hole's periodic images. Each functional takes the same structure, which r²SCAN+rVV10 in our DFT code relaxed, mostly from a learned potential's proposal. Each element's binding energies are tied to one measured line, so the functionals' agreement on their size shows little, and it's their changes between members that test them. The runs have a frozen core, and on our test molecules r²SCAN's 2p shifts of Al, Si, P and S were on average 6 to 7% larger than all-electron PySCF's, by up to 0.6 eV, and some metals' were off by as large a share or more. A small shift whose initial- and final-state parts nearly cancel can be off by a larger one. A member with unlike atoms of an element gives the sort that its note names. Unless the quantity names an element, that atom can be of another element from one member to the next, as the one that binds comes first. Outside metals each face has its own zero, its vacuum level, so a change of binding energy between faces includes that of their potentials, and spectra wouldn't show it as it stands. Members can differ in their site and coverage, and their own records have the known errors."], "members": [{"member": "NH3", "note": "1s of N in NH3, bonded to 3 H, and to Zr of the surface; counted from free NH3's N bonded to 3 H; its sort is unchecked against measurements", "r²SCAN": -1.16, "HSE06": -1.12, "PBEsol": -1.22}, {"member": "HNMe2", "note": "1s of N in HNMe2, bonded to H and 2 C, and to Zr of the surface; counted from free HNMe2's N bonded to H and 2 C; its sort is unchecked against measurements", "r²SCAN": -0.25, "HSE06": -0.19, "PBEsol": -0.3}, {"member": "NMe3", "note": "1s of N in NMe3, bonded to 3 C, and to Zr of the surface; counted from free NMe3's N bonded to 3 C; its sort is unchecked against measurements", "r²SCAN": -0.26, "HSE06": -0.22, "PBEsol": -0.3}], "agreement": {"margin": 0.1, "all methods": {"on_each_member's_sign": {"agree": 3, "disagree": 0}, "on_each_pair's_order": {"agree": 2, "disagree": 0, "too_close_to_tell": 1}}, "HSE06 against r²SCAN": {"on_each_member's_sign": {"agree": 3, "disagree": 0}, "on_each_pair's_order": {"agree": 2, "disagree": 0, "too_close_to_tell": 1}, "mean_difference": 0.0467, "mean_absolute_difference_as_percent_of_the_mean_size": 8.4, "mean_absolute_difference_in_changes_between_members_as_percent_of_their_mean_size": 2.2}, "PBEsol against r²SCAN": {"on_each_member's_sign": {"agree": 3, "disagree": 0}, "on_each_pair's_order": {"agree": 2, "disagree": 0, "too_close_to_tell": 1}, "mean_difference": -0.05, "mean_absolute_difference_as_percent_of_the_mean_size": 9.0, "mean_absolute_difference_in_changes_between_members_as_percent_of_their_mean_size": 2.2}}}, {"quantity": "shift from the substrate's own line, of a surface atom that the species has changed, in eV", "methods_and_checks": ["Plane-wave PAW DFT in VASP 6.6.1, as the difference of total energies with and without a core hole, corrected on a surface for the hole's periodic images. Each functional takes the same structure, which r²SCAN+rVV10 in our DFT code relaxed, mostly from a learned potential's proposal. Each element's binding energies are tied to one measured line, so the functionals' agreement on their size shows little, and it's their changes between members that test them. The runs have a frozen core, and on our test molecules r²SCAN's 2p shifts of Al, Si, P and S were on average 6 to 7% larger than all-electron PySCF's, by up to 0.6 eV, and some metals' were off by as large a share or more. A small shift whose initial- and final-state parts nearly cancel can be off by a larger one. A member with unlike atoms of an element gives the sort that its note names. Unless the quantity names an element, that atom can be of another element from one member to the next, as the one that binds comes first. Outside metals each face has its own zero, its vacuum level, so a change of binding energy between faces includes that of their potentials, and spectra wouldn't show it as it stands. Members can differ in their site and coverage, and their own records have the known errors."], "members": [{"member": "NH3", "note": "3d5/2 of surface Zr bonded to 6 O, and to N of the species; its sort is unchecked against measurements", "r²SCAN": -0.32, "HSE06": -0.35, "PBEsol": -0.3}, {"member": "HNMe2", "note": "3d5/2 of surface Zr bonded to 6 O, and to N of the species; its sort is unchecked against measurements", "r²SCAN": -0.27, "HSE06": -0.28, "PBEsol": -0.25}, {"member": "NMe3", "note": "3d5/2 of surface Zr bonded to 6 O, and to N of the species; its sort is unchecked against measurements", "r²SCAN": -0.2, "HSE06": -0.2, "PBEsol": -0.19}], "agreement": {"margin": 0.1, "all methods": {"on_each_member's_sign": {"agree": 3, "disagree": 0}, "on_each_pair's_order": {"agree": 1, "disagree": 0, "too_close_to_tell": 2}}, "HSE06 against r²SCAN": {"on_each_member's_sign": {"agree": 3, "disagree": 0}, "on_each_pair's_order": {"agree": 1, "disagree": 0, "too_close_to_tell": 2}, "mean_difference": -0.0133, "mean_absolute_difference_as_percent_of_the_mean_size": 5.1, "mean_absolute_difference_in_changes_between_members_as_percent_of_their_mean_size": null}, "PBEsol against r²SCAN": {"on_each_member's_sign": {"agree": 3, "disagree": 0}, "on_each_pair's_order": {"agree": 1, "disagree": 0, "too_close_to_tell": 2}, "mean_difference": 0.0167, "mean_absolute_difference_as_percent_of_the_mean_size": 6.3, "mean_absolute_difference_in_changes_between_members_as_percent_of_their_mean_size": null}}}, {"quantity": "C 1s binding energy from the clean face's vacuum level, in eV", "methods_and_checks": ["Plane-wave PAW DFT in VASP 6.6.1, as the difference of total energies with and without a core hole, corrected on a surface for the hole's periodic images. Each functional takes the same structure, which r²SCAN+rVV10 in our DFT code relaxed, mostly from a learned potential's proposal. Each element's binding energies are tied to one measured line, so the functionals' agreement on their size shows little, and it's their changes between members that test them. The runs have a frozen core, and on our test molecules r²SCAN's 2p shifts of Al, Si, P and S were on average 6 to 7% larger than all-electron PySCF's, by up to 0.6 eV, and some metals' were off by as large a share or more. A small shift whose initial- and final-state parts nearly cancel can be off by a larger one. A member with unlike atoms of an element gives the sort that its note names. Unless the quantity names an element, that atom can be of another element from one member to the next, as the one that binds comes first. Outside metals each face has its own zero, its vacuum level, so a change of binding energy between faces includes that of their potentials, and spectra wouldn't show it as it stands. Members can differ in their site and coverage, and their own records have the known errors."], "members": [{"member": "HNMe2", "note": "1s of C in HNMe2, bonded to 3 H and N; its sort is unchecked against measurements", "r²SCAN": 290.64, "HSE06": 290.68, "PBEsol": 290.57}, {"member": "NMe3", "note": "1s of C in NMe3, bonded to 3 H and N; its sort is unchecked against measurements", "r²SCAN": 290.27, "HSE06": 290.31, "PBEsol": 290.22}], "agreement": {"margin": 0.1, "all methods": {"on_each_member's_sign": {"agree": 2, "disagree": 0}, "on_each_pair's_order": {"agree": 1, "disagree": 0}}, "HSE06 against r²SCAN": {"on_each_member's_sign": {"agree": 2, "disagree": 0}, "on_each_pair's_order": {"agree": 1, "disagree": 0}, "mean_difference": 0.04, "mean_absolute_difference_as_percent_of_the_mean_size": 0.0, "mean_absolute_difference_in_changes_between_members_as_percent_of_their_mean_size": 0.0}, "PBEsol against r²SCAN": {"on_each_member's_sign": {"agree": 2, "disagree": 0}, "on_each_pair's_order": {"agree": 1, "disagree": 0}, "mean_difference": -0.06, "mean_absolute_difference_as_percent_of_the_mean_size": 0.0, "mean_absolute_difference_in_changes_between_members_as_percent_of_their_mean_size": 5.4}}}]}